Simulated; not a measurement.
{"formula": "Ti3AlC2", "space_group": "P6_3/mmc", "property": "dilute substitutional solute", "of": {"solute": "Si"}, "method": {"name": "r²SCAN supercell, relaxed in a fixed cell and corrected for its strain", "program": "dft", "known_error": "In pure non-magnetic metals, plain r²SCAN missed 22 measured heats of solution by 0.13 eV on average and up to 0.5, 32 changes of volume by 0.6 Å³ and up to 3.8, with transition metals' the worst, and 18 bindings with a vacancy by 0.07 eV and up to 0.2, and all three heats at saturation were 0.3 to 0.7 eV too high; no compound was checked."}, "notes": ["One atom of Si took the place of one of Al or C or Ti in a supercell of 108 atoms that repeats every 9.2 Å, and the atoms were relaxed in the fixed cell. Each of four unlike sites was calculated.", "An element's sites are numbered in the order in which the structure lists them."], "structure": {"cell": {"a": 3.069, "c": 18.631}, "sites": [["Ti", "2a", 0, 0, 0], ["Ti", "4f", "1/3", "2/3", 0.1271], ["Al", "2b", 0, 0, 0.25], ["C", "4f", "1/3", "2/3", 0.5694]], "relaxed_in": "r²SCAN", "starting_structure": "a calculated one from the Materials Project"}, "values": {"replaces": "Al", "heat_of_solution_from_its_element_eV": -1.02, "chemical_potential_of_the_replaced_atom_for_that_heat_from_its_element_eV": -0.78, "heat_of_solution_at_saturation_eV": 0.03, "change_of_volume_Å3_per_solute_atom": -3.4}, "ground_state": {"method": "r²SCAN", "program": "dft", "energy_above_hull_meV_per_atom": 0, "magnetic_order": "none"}, "notes_on_the_results": {"notes": ["Its heat of solution on Al is −1.02 eV, counted from Si (space group Fd-3m), so dissolving it gives off heat. That is for the growth of the host that favours the solute most, with a chemical potential, counted from the element at 0 K, of −0.78 eV for Al, in equilibrium with solid Ti₃C₂ from Alexandria. The heat would be 1.82 eV on C, 1.84 eV on Ti2 and 3.33 eV on Ti1, in the growth that favours each. So those differences needn't be site preferences. The Si prefers the site of Al to that of C by 2.83 eV where the host is grown poorest in Al, the site of Al to that of C by 2.84 eV where it is poorest in C, and the site of Al to that of Ti2 by 2.29 eV where it is poorest in Ti. At saturation the heat on Al is 0.03 eV, with chemical potentials, counted from the elements at 0 K, of −0.47 eV for Si and −0.20 eV for Al, in equilibrium with solid Ti₃SiC₂ from the Materials Project. The higher the heat at saturation, the less dissolves.", "With the Si on Al, relaxing moves the nearest atoms: 6 Ti by 0.04 Å inwards; 6 Al by 0.02 Å outwards. The Si stays on the site, and as nearest neighbours has 6 Ti at 2.86 Å and 6 Al at 3.09 Å. By the cell's stress and the host's bulk modulus, each atom of Si would shrink the crystal by 3.4 Å³, or 26% of a mean atom's volume. This state has no moments, and no run started with one on the solute.", "On C the Si would change the volume by +12.4 Å³, and has 6 Ti at 2.27 to 2.38 Å. On Ti2 it would change the volume by −2.9 Å³, and has 3 C at 1.94 Å. On Ti1 it would change the volume by −3.6 Å³, and has 6 C at 2.13 Å.", "No site between the atoms was calculated. Each cell was relaxed again after the Si had been pushed 0.3 Å off its place, so that no symmetry could hold it. That gained no more than 0.02 eV. A lower form may still have been missed. Zero-point motion and the entropy of vibrations are left out."]}, "run_times": {"this_property": ["Choice of a supercell: 2 s on 16 vCPUs (AMD EPYC).", "r²SCAN single point (12 atoms, 1,764 k-points): 16 s on 4 vCPUs (AMD EPYC 9R45).", "r²SCAN single point, 10 runs: from 9 s (12 atoms, 1,764 k-points) to 2.8 min (108 atoms, 196 k-points) on 16 vCPUs (AMD EPYC), summing to 15 min.", "r²SCAN relaxation in a fixed cell, 12 runs (108 atoms, 18 k-points): from 25 s (4 steps) to 2.6 min (5 steps) on 16 vCPUs (AMD EPYC), summing to 15 min.", "Together these used 8.0 vCPU-hours.", "Its runs, timed or not, include those on the perfect crystal, but not any shared ones behind its elements' energies and its competing phases."]}}